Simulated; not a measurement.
{"molecule": "GeMe3(OSiMe3)", "what": "The cross section and rate for the ionisation of trimethyl(trimethylsiloxy)germane by electrons, with its polarisability, in the gas", "formula": "C6H18GeOSi", "ligands": {"Me": "methyl", "OSiMe3": "trimethylsiloxo"}, "about": "Each species is calculated as one molecule in vacuum, in its lowest form found. Molecules are chosen to fill series, and some have never been made.", "series": ["The ions of MMe3(OSiMe3), in the gas", "The ions of Ge(OSiMe3)X3, in the gas", "The ions of GeMe3X, in the gas"], "method": {"structure": "The lowest form found of the neutral, a singlet, from starts that the learned potential OrbMol-v2 proposed. It was relaxed in ωB97X-D3(BJ), in PySCF.", "cross_section": "The binary-encounter-Bethe (BEB) model of Kim and Rudd (Phys. Rev. A 50, 3954), a formula with no fitted constant, on the binding and kinetic energies of Hartree–Fock orbitals from PySCF 2.15.1. Those are in def2-TZVP. The level with the largest share (91%) of the orbital that ωB97X-D3(BJ)'s ion lacks is moved to ωB97M-V's vertical ionisation energy, as is any that lies above that, and the others keep Hartree–Fock's energies, which are often too deep. The rates depend strongly on those levels, so they're rougher than the peak. It's the total over all the ions that a collision gives, but leaves out excitation followed by autoionisation. Orbitals of like energies are listed together. Atoms beyond Ne have that basis uncontracted, and SBKJC core potentials, after Huo and Kim (Chem. Phys. Lett. 319, 576). Ionisation from those cores is left out.", "on_G₀W₀'s_levels": "The same sum, on ωB97X-D3(BJ)'s orbitals in that basis, with their binding energies from PySCF's G₀W₀ (density-fitted, by analytic continuation), and with no level moved. Each estimates a band of the photoelectron spectrum, without spin–orbit coupling, though beyond about 20 eV a real band often breaks up into satellites. Levels that DFT puts deeper than 40 eV only keep DFT's energies, and are marked so. A level's make-up is Löwdin's, in the free atoms' orbitals.", "dipole_and_polarisability": "ωB97M-V without its VV10 term, in PySCF, with all electrons in x2c-TZVPPall and diffuse functions. The polarisability is the electronic part alone, from the dipole in small static fields."}, "checks_against_measurements": ["On 13 measured peak cross sections of main-group molecules (etchants, CO2 and halides of Si, Ga, Ge and Sn), BEB on Hartree–Fock's levels is off by a mean of 1.54 Å² (20.6%), and it misses the limits that were set beforehand (20% in values, 50% in their differences, and 85% of those with the right sign). Its mean signed error is -9.8%, and its largest is 3.71 Å². Its differences between related molecules are 38% off, and 10 of the 11 that are clearly not zero have the right sign. On those 13, BEB on G₀W₀'s levels is off by 22.7%, and misses the limits too. On 7 more (alcohols, oxides of nitrogen and C2H2), which are too few to judge, the two are off by 12.5% and 20.6%, or 16.1% and 19.5% with a rough value for SiMe4.", "The rates, and the cross sections away from the peak, aren't checked.", "On 240 measured photoelectron bands up to 20 eV, of 50 small closed-shell molecules with no metal (matched in order), G₀W₀ is off by a mean of 0.24 eV (1.6%) and at most 1.0 eV, which passes the limit of 3% that was set beforehand. On 58 measured first bands of closed shells, many with heavy atoms, G₀W₀ is off by a mean of 0.15 eV (1.3%) and at most 0.5 eV, which passes the limit of 3% that was set beforehand. Radicals' aren't checked.", "On 16 measured polarisabilities (of hydrides, halides, three metallocenes and OsO4), ωB97M-V is off by a mean of 0.31 Å³ (3.6%), which passes the limit of 6% that was set beforehand, as do its trends. It had no case like this one, so this counts as unchecked."], "vertical_ionisation_energy_eV": {"ωB97M-V": 9.51, "PBE0-D3(BJ)": 9.07, "r²SCAN-D4": 8.79, "B2GP-PLYP-D3(BJ)": 9.59}, "Hartree–Fock_orbitals_[binding_eV,kinetic_eV,electrons]": [[10.9, 37.4, 2, "moved to the ionisation energy"], [11.0, 35.6, 2], [11.4, 28.6, 4], [13.6, 40.0, 6], [14.1, 26.6, 2], [14.5, 27.1, 6], [14.9, 25.4, 6], [15.3, 25.7, 6], [15.7, 24.6, 4], [16.6, 27.1, 2], [19.1, 33.6, 2], [25.0, 32.9, 8], [26.1, 29.3, 4], [34.9, 69.9, 2], [304.8, 435.9, 12], [558.2, 794.4, 2]], "BEB_cross_section_Å²": {"10 eV": 0.0653, "12 eV": 0.553, "15 eV": 2.22, "20 eV": 8.03, "30 eV": 16.4, "50 eV": 23.3, "70 eV": 24.8, "100 eV": 24.1, "200 eV": 19.0, "500 eV": 11.0, "1000 eV": 6.66}, "its_peak": {"eV": 74, "Å²": 24.8}, "BEB_rate_coefficient_for_Maxwellian_electrons_m³_per_s": {"kT = 2 eV": {"value": 3.9e-16, "with_the_methods'_highest_and_lowest_ionisation_energies": [3.9e-16, 4.8e-16]}, "kT = 3 eV": {"value": 3.7e-15, "with_the_methods'_highest_and_lowest_ionisation_energies": [3.7e-15, 4.1e-15]}, "kT = 5 eV": {"value": 2.8e-14, "with_the_methods'_highest_and_lowest_ionisation_energies": [2.8e-14, 2.9e-14]}, "kT = 10 eV": {"value": 1.6e-13, "with_the_methods'_highest_and_lowest_ionisation_energies": [1.6e-13, 1.6e-13]}}, "on_G₀W₀'s_levels": {"G₀W₀_levels_[binding_eV,kinetic_eV,electrons,make-up]": [[9.9, 43.2, 2, "50% C 2p, 35% O 2p"], [10.1, 40.7, 2, "53% C 2p, 28% O 2p"], [10.7, 29.3, 4, "68% C 2p"], [12.2, 41.0, 4, "45% O 2p, 29% C 2p"], [12.5, 39.4, 2, "41% C 2p, 32% O 2p"], [13.5, 27.3, 4, "58% C 2p, 38% H 1s"], [13.7, 27.2, 4, "58% C 2p, 38% H 1s"], [14.0, 25.8, 6, "59% C 2p, 36% H 1s"], [14.4, 25.0, 8, "57% C 2p, 31% H 1s"], [14.8, 24.8, 2, "54% C 2p, 30% H 1s"], [15.3, 25.9, 2, "51% C 2p"], [17.3, 32.0, 2, "37% O 2p, 25% C 2p"], [22.0, 33.8, 8, "51% C 2s, 38% H 1s"], [22.9, 29.8, 4, "48% C 2s, 32% H 1s"], [29.2, 69.4, 2, "73% O 2s"], [278.9, 435.5, 12, "99% C 1s", "DFT's"], [521.9, 793.8, 2, "100% O 1s", "DFT's"]], "BEB_cross_section_Å²": {"10 eV": 0.0128, "12 eV": 0.75, "15 eV": 3.38, "20 eV": 10.1, "30 eV": 19.4, "50 eV": 26.6, "70 eV": 27.9, "100 eV": 26.8, "200 eV": 20.9, "500 eV": 12.1, "1000 eV": 7.27}, "its_peak": {"eV": 71, "Å²": 27.9}, "BEB_rate_coefficient_for_Maxwellian_electrons_m³_per_s": {"kT = 2 eV": 5.3e-16, "kT = 3 eV": 4.9e-15, "kT = 5 eV": 3.5e-14, "kT = 10 eV": 1.9e-13}, "agreement": "Its first level, at 9.88 eV, is 4% above ωB97M-V's vertical ionisation energy. Its peak is 12% above that on Hartree–Fock's levels, and its rate at kT = 3 eV is 32% above theirs."}, "in_ωB97M-V": {"dipole_moment_D": 1.36, "mean_polarisability_Å³": 19.6}, "atoms_in_ωB97X-D3(BJ)_Å": "Ge 0.000 0.000 0.000; C -1.913 -0.199 -0.293; H -2.175 0.124 -1.312; H -2.482 0.409 0.424; H -2.214 -1.252 -0.173; C 1.038 -1.069 -1.244; H 0.792 -0.788 -2.279; H 2.113 -0.901 -1.084; H 0.826 -2.141 -1.111; C 0.478 -0.381 1.850; H 1.552 -0.207 2.013; H 0.256 -1.433 2.090; H -0.090 0.257 2.543; C 1.602 3.217 1.787; Si 0.268 3.086 0.481; C -1.409 3.150 1.317; C 0.426 4.503 -0.725; O 0.434 1.691 -0.365; H 1.515 2.413 2.535; H 2.603 3.149 1.332; H 1.537 4.180 2.320; H -1.533 4.097 1.867; H -2.224 3.079 0.579; H -1.534 2.328 2.041; H 1.404 4.475 -1.232; H -0.357 4.450 -1.498; H 0.335 5.474 -0.212", "run_times": ["ωB97X-D3(BJ) relaxations of a neutral species, with its vibrations, and its single points in four functionals and with spin–orbit coupling, and its ions at that structure, its Hartree–Fock orbitals and its dipole in small fields, in PySCF (27 atoms): 1,335 s on 16 vCPUs (AMD EPYC).", "ωB97X-D3(BJ) single points of a neutral and its cation, with the neutral's Hartree–Fock orbitals and G0W0 levels, in PySCF (27 atoms): 255 s on 16 vCPUs (AMD EPYC)."]}